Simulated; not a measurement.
{"step": "cyclo[CH(SiH2)CHCHCHCH]* → (Cp)* + SiH2*", "abbreviations": {"Cp": "cyclopentadienyl, C5H5"}, "face": "NbSi₂(10-12)", "about": "Part of a network of reactions for the thermal atomic layer deposition of NbSi2 on itself. The slab was cut from the crystal at rev-vdW-DF2's lattice (a = 4.810, c = 6.607 Å), and is 7.6 Å thick, with its lowest 52% of atoms held and Si outermost. In rev-vdW-DF2 it had the lowest surface energy, by only 1 to 3%, of 24 endings of 6 low-index faces that aren't polar, each in its smallest cell, at chemical potentials midway between those of the film's equilibria with its two neighbouring solids. In rev-vdW-DF2's tests of this slab with Cl, CO and an adatom, a finer k-mesh than the energies' moved an energy of adsorption by up to 0.006 eV (0.5%), a wider cell (where the site was the same) by 0.01 eV (1.0%), and more held layers by 0.03 eV (2.5%), where the percentages are of those energies' mean size.", "method": "Plane-wave PAW DFT in our DFT code. rev-vdW-DF2 made the structures and vibrations, from starts that learned potentials proposed, and r²SCAN+rVV10, optB88-vdW and RPBE are single points on those structures. optB88-vdW is close kin to rev-vdW-DF2, so their agreement shows little, and RPBE has no dispersion, so it binds large fragments too weakly. A star marks what is adsorbed. Each fragment is alone in its cell on a clean face, where a film that grows is crowded and rough. Energies are electronic, with no zero-point energy unless they say so. The slab is Nb27Si60, with its lowest 45 atoms held, in a cell of 1.53 nm² by 25 Å, with a dipole correction. Its k-mesh is 2×2 shifted for structures and 3×3 shifted for energies, which are extrapolated from a Gaussian smearing of 0.2 eV. Each energy had a search for lower electronic states. rev-vdW-DF2's also tested for a magnet, and the other methods have spin only where it found one. Wavenumbers are with the slab held still, so by the reduced mass the stretch of a bond to one of its atoms is too low, by up to about half where that atom is much the lighter. Reactants and products are each at their lowest found, and apart, from runs that aren't among those timed here. Atoms count as bonded within 1.22 times the sum of their covalent radii plus 0.1 Å, and hollows of different stacking aren't told apart.", "search": "The learned potential PET-MAD began 18 scans and 40 guesses with the bonds half made, and refined the lowest, which it also tried at 24 other places. Another learned potential climbed from 32 copies of the lowest tops. DFT tried 2 of the lowest paths, and a lower one may exist. Moves between sites and conformers are taken to be faster than the step. One calculator jumped between all these structures, which is the likely cause of any warning on its trajectory's energy.", "known_errors": ["Against 15 barriers of small molecules on Ru, Rh, Ir and NiAl, derived from measurements (three are those of functionals that match molecular beams, one of them RPBE), the mean absolute error was 0.41 eV (46% of the mean size) in rev-vdW-DF2, 0.50 (55%) in r²SCAN+rVV10, 0.35 (39%) in optB88-vdW and 0.16 (18%) in RPBE. On average rev-vdW-DF2 put the 7 from the gas 0.56 eV (77%) too low, the 5 splittings on the surface 0.29 eV (31%) too low and the 3 recombinations 0.28 eV (22%) too high. In rev-vdW-DF2, 29 differences between them of over 0.2 eV (0.87 on average) were 58% off, and 86% had the right sign. So rev-vdW-DF2 missed our pass mark (0.2 eV and 25%, with differences under 50% off and 85% right in sign). RPBE met it. Trends between faces are barely tested. No measured case had a halogen, a precursor or a large ligand, or was on Mo or a silicide.", "A random 162 steps were searched again on PET-MAD alone, about three times as hard and from another seed. In rev-vdW-DF2 its top was over 0.1 eV lower (about 14% of a typical barrier) in 24, and that much higher in 11. Only 10 of the lower ones were converged saddles that lead to the products, and those were at most 0.5 eV lower.", "As a test of the program alone, VASP made r²SCAN+rVV10 single points on the same structures for 1099 steps of smaller fragments without spin. Its barriers differed from our DFT code's by a mean 0.004 eV (0.6% of their mean size), and by at most 0.03."], "outcome": "The top is a saddle that was converged on DFT's forces, with a negative curvature along its mode. DFT relaxations from its two sides gave the structures before and after it. Those could stop at 0.05 eV/Å, so either may be a shelf and no true minimum.", "top_above_the_reactants_eV": {"rev-vdW-DF2": 0.91, "r²SCAN+rVV10": 1.01, "optB88-vdW": 0.91, "RPBE": 0.86, "range": "0.15 eV, 16% of their mean size (0.10 eV without RPBE)"}, "reaction_energy_eV": {"rev-vdW-DF2": 0.27, "r²SCAN+rVV10": 0.27, "optB88-vdW": 0.31, "RPBE": -0.04, "range": "0.35 eV, 157% of their mean size (0.04 eV without RPBE)", "signs": "differ, but only by RPBE's"}, "rates": {"about": "By transition-state theory, at kT/h over the highest in free energy of the top and the two sides, with no tunnelling, diffusion or count of equivalent paths. Where two fragments meet, a constant is per site, and is to be multiplied by both coverages. The adsorbate's atoms vibrate harmonically on a rigid slab, with imaginary modes and those under 50 cm⁻¹ raised to that, which understates the entropy of what is loosely bound.", "°C": [200, 300, 400], "forward": {"rev-vdW-DF2_zero_point_change_to_the_top_eV": -0.06, "rev-vdW-DF2_prefactor_over_the_top_at_300_°C_per_s": "6.7e+13", "log10_rate_constant_per_s": {"rev-vdW-DF2": [4.7, 6.3, 7.5], "r²SCAN+rVV10": [3.6, 5.5, 6.8], "optB88-vdW": [4.7, 6.4, 7.5], "RPBE": [5.3, 6.9, 8.0], "range": [1.7, 1.4, 1.2], "range_without_RPBE": [1.1, 0.9, 0.7]}}, "backward": {"rev-vdW-DF2_zero_point_change_to_the_top_eV": -0.01, "rev-vdW-DF2_prefactor_over_the_top_at_300_°C_per_s": "2.9e+12", "log10_rate_constant_per_s": {"rev-vdW-DF2": [5.7, 6.9, 7.7], "r²SCAN+rVV10": [4.6, 6.0, 6.9], "optB88-vdW": [6.1, 7.2, 8.0], "RPBE": [3.0, 4.7, 5.8], "range": [3.1, 2.5, 2.2], "range_without_RPBE": [1.5, 1.2, 1.1]}}}, "in_rev-vdW-DF2": {"apart": {"cyclo[CH(SiH2)CHCHCHCH]*": "Si to 2 Nb and 1 Si; H to 1 Nb; C to 1 Si (×2); C to 1 Nb (×2)", "(Cp)*": "C to 1 Nb (×2); C to 1 Si", "SiH2*": "Si to 2 Nb and 2 Si; H to 1 Nb"}, "along_the_path": {"before": {"eV_against_the_top_on_the_structures_mesh": -0.89, "parting_Si1–C4_Å": 1.94, "bonded": "Si to 2 Nb and 1 Si; H to 1 Nb; C to 1 Si (×2); C to 1 Nb"}, "top": {"eV_against_the_top_on_the_structures_mesh": 0.0, "parting_Si1–C4_Å": 2.38, "bonded": "Si to 2 Nb and 1 Si; H to 1 Nb; C to 1 Nb; C to 1 Si"}, "after": {"eV_against_the_top_on_the_structures_mesh": -0.16, "parting_Si1–C4_Å": 3.03, "bonded": "Si to 2 Nb and 1 Si; H to 1 Nb; C to 1 Nb; C to 1 Si"}}, "at_the_top": {"bonds_to_the_slab_Å": {"Si1–Si(s)": [2.51], "Si1–Nb(s)": [2.58, 2.8], "H3–Nb(s)": [1.97], "C10–Nb(s)": [2.76], "C12–Si(s)": [2.0]}, "own_bonds_Å": {"Si1–H2": 1.5, "Si1–H3": 1.61, "Si1–C4": 2.38, "C4–C6": 1.41, "C6–C8": 1.44, "C8–C10": 1.39, "C4–C12": 1.49, "C10–C12": 1.49}, "bader_charge_e": -0.86, "bader_charges_e": {"Si1": 1.11, "C4": -0.2, "C6": -0.08, "C8": -0.09, "C10": -0.15, "C12": -0.51}, "work_function_eV": {"clean": 4.98, "with_it": 4.38}, "d_band_centre_of_the_bonded_atoms_when_clean_eV": 0.62, "largest_move_of_a_slab_atom_Å": 0.21, "wavenumbers_cm-1": "229i 79 101 149 159 206 223 265 309 438 541 591 622 634 674 729 756 796 827 867 899 929 964 1021 1038 1065 1217 1247 1268 1343 1348 1433 1527 2071 3017 3068 3106 3119 3138", "structure_Å": "Si1 0.00 0.00 1.16; H2 0.63 0.45 2.45; H3 0.55 -1.51 1.20; C4 -1.99 -0.73 2.24; H5 -1.53 -0.14 3.04; C6 -2.07 -2.14 2.31; H7 -1.37 -2.78 2.83; C8 -3.34 -2.56 1.79; H9 -3.71 -3.59 1.81; C10 -4.06 -1.45 1.37; H11 -5.12 -1.41 1.13; C12 -3.21 -0.24 1.54; H13 -3.69 0.67 1.92; Nb(s) -0.30 1.09 -1.16; Nb(s) 1.07 -1.82 -0.67; Si(s) 2.13 0.62 -0.02; Nb(s) -3.56 -2.51 -1.13; Si(s) -2.65 0.14 -0.34"}}, "run_times": ["a search for a fragment's poses with the learned potential PET-MAD (100 atoms): 366 s on 16 vCPUs (AMD EPYC).", "a search for a step's saddles with the learned potential PET-MAD (100 atoms): 783 s on 16 vCPUs (AMD EPYC).", "rev-vdW-DF2 search for a saddle and its ends in our DFT code, with the learned potential PET-MAD choosing the steps (100 atoms): 1,031 s on 16 vCPUs (Intel Xeon).", "rev-vdW-DF2 relaxation of a slab in our DFT code (87 atoms): 33 s on 16 vCPUs (AMD EPYC).", "rev-vdW-DF2 single point on a slab in our DFT code, with a search for lower electronic states, 3 runs (87 to 100 atoms): 16 to 558 s each on 16 vCPUs (AMD EPYC, Intel Xeon).", "r²SCAN+rVV10 single point on a slab in our DFT code, with a search for lower electronic states, 2 runs (87 to 100 atoms): 89 to 155 s each on 16 vCPUs (AMD EPYC).", "optB88-vdW single point on a slab in our DFT code, with a search for lower electronic states, 2 runs (87 to 100 atoms): 48 to 79 s each on 16 vCPUs (AMD EPYC, Intel Xeon).", "RPBE single point on a slab in our DFT code, with a search for lower electronic states, 2 runs (87 to 100 atoms): 24 to 34 s each on 16 vCPUs (AMD EPYC).", "searches for saddles and their ends with a learned potential, and not DFT (100 atoms): 14 s on one shared H100.", "rev-vdW-DF2 force constants of an adsorbate by finite differences in our DFT code, 3 runs (100 atoms): 324 to 445 s each on 16 vCPUs (AMD EPYC)."]}